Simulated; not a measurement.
{"formula": "Li2FeSiO4", "space_group": "Pmn2_1", "property": "orbital make-up of the electronic states", "method": {"name": "r²SCAN+U (U = 2.5 eV on Fe), with Löwdin's projections of the states", "program": "our DFT code", "known_error": "In our tests on eleven compounds of Cr to Ni, VASP's U, which acts on other orbitals than our DFT code's, gave the d states 1 to 9 points more of the valence edge, in one made the lowest empty state another band's, and moved the d states' centre up by up to 0.4 eV and the anion's p down by up to 0.6 in the five where those were compared, while another choice of orbitals often changes a share by 10 to 60% of itself."}, "notes": ["Our DFT code projects the states on free atoms' orbitals, made orthogonal by Löwdin's method, and our own script averages over energy, so counts and shares are approximate.", "A shell's centre is the mean energy of the middle 80% of its filled states, over all its element's atoms, and its marks are the means around their 10% and 90% points. Its count includes its share of the bonds, so a formally empty shell has one too.", "What a shell has below the lowest energy that is counted, as in the 2s bands of N, O and F, is left out, so its count can be short.", "Energies are from the valence-band top, and states are counted down to −12 eV. A shell may have gaps between its marks, so its centre is a mean and needn't be a level. Weight in a distant band can pull a mark far out, and the centre too.", "The U lowers the filled states of the shell that it acts on and raises the empty ones, so these figures depend on its size.", "The shares of the highest filled and the lowest empty state are means over any states that are degenerate with them. Those within 0.3 eV can differ, since a flatter band nearby can outweigh that state.", "The rest of the states lies in shells that aren't named, such as most elements' outer s, or in no orbital, as between the atoms. At the lowest empty state it is so large that the named shells are a poor description. Most metals' empty p shells aren't projected on, so their neighbours' counts and shares take in part of that weight.", "The remaining notes are on the crystal's structure and ground state.", "In our tests on oxides, the gap in r²SCAN with a U missed measured ones by 0.5 eV on average, and was about as often too wide as too narrow.", "r²SCAN+U can choose the wrong magnetic order, or give one to a crystal that really has none."], "caution": "The crystal's structure or ground state is in some doubt; see the notes after the results.", "values": {"filled_shells": {"Fe 3d": {"electrons_per_atom": 6.2, "centre_eV": -3.29, "lower_mark_eV": -6.0, "upper_mark_eV": -0.3}, "Si 3p": {"electrons_per_atom": 0.9, "centre_eV": -5.62, "lower_mark_eV": -6.4, "upper_mark_eV": -3.7}, "O 2p": {"electrons_per_atom": 5.3, "centre_eV": -4.04, "lower_mark_eV": -6.5, "upper_mark_eV": -2.0}}, "shares_within_0.3_eV_of_the_valence_band_top_percent": {"Fe 3d": 91, "O 2p": 7, "the rest": 2}, "shares_within_0.3_eV_of_the_conduction_band_bottom_percent": {"Fe 3d": 75, "O 2p": 6, "Si 3p": 1, "the rest": 18}, "shares_of_the_highest_filled_state_percent": {"Fe 3d": 91, "O 2p": 8, "the rest": 1}, "shares_of_the_lowest_empty_state_percent": {"Fe 3d": 17, "O 2p": 3, "the rest": 80}}, "structure": {"cell": {"a": 6.282, "b": 5.305, "c": 4.926}, "sites": [["Li", "4b", 0.25, 0.1689, 0], ["Fe", "2a", 0, 0.3211, 0.493], ["Si", "2a", 0, 0.6695, 0.0091], ["O", "2a", 0, 0.3737, 0.9115], ["O", "2a", 0, 0.6795, 0.3406], ["O", "4b", 0.2136, 0.8144, 0.898]], "relaxed_in": "r²SCAN+U (U = 2.5 eV on Fe)", "starting_structure": "a measured one from the Crystallography Open Database"}, "ground_state": {"method": "r²SCAN+U", "program": "our DFT code", "energy_above_hull_meV_per_atom": 0, "magnetic_order": "antiferromagnetic"}, "notes_on_the_results": {"notes": ["The remaining notes are on the crystal's structure and ground state.", "The lowest calculated mixture of competing phases rests on the fitted energy of Fe, with which that metal's compounds are usually off by 0.1 eV for each of its atoms, and seldom by over 0.3. Alloys and other metal-rich compounds of Fe are left out in r²SCAN+U, and one of them might lower the mixture.", "The electrons with a U may settle in several states, and this is the lowest that a search found in this cell."]}, "run_times": {"this_property": ["Our DFT code, r²SCAN+U single point with density of states (32 atoms, 80 k-points, 539-point k-mesh for the density of states, spin-polarised): 2.0 min on 16 vCPUs (AMD EPYC)."]}}